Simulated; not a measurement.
{"formula": "Cr23C6", "space_group": "Fm-3m", "property": "a calculation that gave no result", "of": {"calculation": "the vibrations' shifts with pressure"}, "method": {"name": "the vibrations' shifts with pressure, for the crystal as relaxed in r²SCAN", "program": "dft"}, "notes": ["The remaining notes are on the crystal's structure and ground state.", "r²SCAN puts the magnetic metals Cr, Fe and Co too low in energy beside many of their compounds, so one that has been made can seem unstable, most of all where that element is among its competing phases.", "r²SCAN can give a metal moments that are too large, or that the real one lacks, and can choose the wrong order."], "caution": "The crystal's structure or ground state is in some doubt; see the notes after the results.", "structure": {"cell": {"a": 10.715}, "sites": [["Cr", "4a", 0, 0, 0], ["Cr", "8c", 0.25, 0.25, 0.25], ["Cr", "32f", 0.3824, 0.3824, 0.3824], ["Cr", "48h", 0, 0.17, 0.17], ["C", "24e", 0.2733, 0, 0]], "relaxed_in": "r²SCAN", "starting_structure": "a measured one from the Crystallography Open Database"}, "ground_state": {"method": "r²SCAN", "program": "dft", "energy_above_hull_meV_per_atom": 95, "magnetic_order": "ferrimagnetic", "kind_of_order_is_decided_in_this_method": false}, "notes_on_the_results": {"notes": ["It was stopped before it finished.", "The remaining notes are on the crystal's structure and ground state.", "The magnetic order is undecided, since most of the net moment is that of Cr spins, alone or in chains or layers, on which the other spins' couplings largely cancel, and no order was obtained that differs only in that these alternate.", "In its magnetic order, a distortion strains the crystal by up to 0.3% and shifts atoms by up to 0.07 Å, which is averaged out in the structure that is given."]}, "run_times": {"this_calculation": ["r²SCAN relaxation in a fixed cell, 11 runs (29 atoms, 7×7×7 k-mesh, spin-polarised): from 8.1 min (2 steps) to 19 min (6 steps) on 16 vCPUs (AMD EPYC), summing to 2.9 h.", "r²SCAN finite-difference Γ-point phonons with their ground state, unfinished (29 atoms, 7×7×7 k-mesh, spin-polarised): 11 h on 32 vCPUs (AMD EPYC).", "Together these used 392 vCPU-hours."]}}